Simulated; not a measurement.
{"formula": "KTlPbSe2", "space_group": "C2/m", "property": "orbital make-up of the electronic states", "method": {"name": "r²SCAN+rVV10, with Löwdin's projections of the states", "program": "our DFT code", "known_error": "In our tests on 61 crystals, our DFT code and VASP agreed within 0.05 eV on a centre and 1 point on a share nine times in ten, but another choice of orbitals often changes a share by 10 to 60% of itself, and typically moves a centre by 0.1 eV, or by 0.3 for an early metal's d and 0.7 for a metal's p."}, "notes": ["Our DFT code projects the states on free atoms' orbitals, made orthogonal by Löwdin's method, and our own script averages over energy, so counts and shares are approximate.", "A shell's centre is the mean energy of the middle 80% of its filled states, over all its element's atoms, and its marks are the means around their 10% and 90% points. Its count includes its share of the bonds, so a formally empty shell has one too.", "Energies are from the valence-band top, and states are counted down to −17 eV. A shell may have gaps between its marks, so its centre is a mean and needn't be a level. Weight in a distant band can pull a mark far out, and the centre too.", "The shares of the highest filled and the lowest empty state are means over any states that are degenerate with them. Those within 0.3 eV can differ, since a flatter band nearby can outweigh that state.", "The rest of the states lies in shells that aren't named, such as most elements' outer s, or in no orbital, as between the atoms. Most metals' empty p shells aren't projected on, so their neighbours' counts and shares take in part of that weight.", "These states are calculated without spin–orbit coupling, which would split Pb 6p, Se 4p and Tl 6p.", "The remaining notes are on the crystal's structure and ground state.", "Without spin–orbit coupling, the gap in r²SCAN+rVV10 of a compound of Pb, Bi or Po can be far wider than the real one, as it is in PbTe and Bi₂Te₃.", "With spin–orbit coupling a gap in r²SCAN+rVV10 is usually too narrow, so it needn't be nearer the real one than the gap without."], "values": {"filled_shells": {"K 3p": {"electrons_per_atom": 6.0, "centre_eV": -14.31, "lower_mark_eV": -14.4, "upper_mark_eV": -14.2}, "Tl 6s": {"electrons_per_atom": 1.8, "centre_eV": -5.24, "lower_mark_eV": -6.0, "upper_mark_eV": -1.4}, "Tl 6p": {"electrons_per_atom": 1.1, "centre_eV": null, "lower_mark_eV": null, "upper_mark_eV": -1.1}, "Pb 6s": {"electrons_per_atom": 1.9, "centre_eV": -7.69, "lower_mark_eV": -10.2, "upper_mark_eV": -1.9}, "Pb 6p": {"electrons_per_atom": 1.7, "centre_eV": null, "lower_mark_eV": null, "upper_mark_eV": -1.6}, "Se 4p": {"electrons_per_atom": 4.7, "centre_eV": -2.16, "lower_mark_eV": -4.5, "upper_mark_eV": -0.9}}, "shares_within_0.3_eV_of_the_valence_band_top_percent": {"Se 4p": 74, "Pb 6s": 14, "Tl 6s": 4, "Tl 6p": 3, "Pb 6p": 3, "the rest": 3}, "shares_within_0.3_eV_of_the_conduction_band_bottom_percent": {"Pb 6p": 43, "Tl 6p": 26, "Se 4p": 10, "Pb 6s": 3, "Tl 6s": 2, "the rest": 17}, "shares_of_the_highest_filled_state_percent": {"Se 4p": 73, "Pb 6s": 14, "Tl 6s": 6, "Pb 6p": 2, "Tl 6p": 2, "the rest": 2}, "shares_of_the_lowest_empty_state_percent": {"Pb 6p": 41, "Tl 6p": 21, "Se 4p": 9, "Tl 6s": 3, "Pb 6s": 3, "the rest": 22}}, "structure": {"cell": {"a": 16.142, "b": 5.348, "c": 8.829, "beta": 119.44}, "sites": [["K", "4i", 0.1228, 0, 0.298], ["Tl", "4i", 0.2534, 0, 0.7962], ["Pb", "4i", 0.4413, 0, 0.249], ["Se", "4i", 0.1196, 0, 0.9235], ["Se", "4i", 0.3581, 0, 0.4616]], "relaxed_in": "r²SCAN+rVV10", "starting_structure": "a calculated one from the Alexandria database"}, "ground_state": {"method": "r²SCAN+rVV10", "program": "our DFT code", "energy_above_hull_meV_per_atom": 73, "magnetic_order": "none"}, "notes_on_the_results": {"notes": ["Part of Tl 6p lies far down, among the s bands, which pull its lower mark down to −12.7 eV, and can pull its centre too, which comes out at −3.64 eV, so neither is given as a value.", "Part of Pb 6p lies far down, among the s bands, which pull its lower mark down to −11.3 eV, and can pull its centre too, which comes out at −3.63 eV, so neither is given as a value.", "The highest energy at which K 3p holds most of the states is −14.22 eV, and the next band begins 0.95 eV above that."]}, "run_times": {"this_property": ["Our DFT code, r²SCAN+rVV10 single point with density of states (10 atoms, 100 k-points, 968-point k-mesh for the density of states): 55 s on 16 vCPUs (Intel Xeon)."]}}